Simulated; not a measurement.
{"material": "amorphous SiO₂/largely crystalline HfO₂ with an oxide layer of 75% Y and 25% Nb", "family": "dipole layers between amorphous silica and largely crystalline hafnia", "design": {"dopant": "Nb", "codopant": "Y", "share": 75}, "added_cations_1e14_per_cm2": {"Nb": 1.81, "Y": 5.44}, "method": "Learned potentials made this structure. NEP89 quenched the two films, and PET-MAD relaxed them, and then, with every mass set to 25 u, melted the middle of the stack at 5000 K, held it at 3200 K for 4.5 ps, cooled it to 1400 K in 9 ps and then to 100 K, and relaxed it. r²SCAN at 500 eV (PAW, Γ point, dipole correction) then relaxed it for up to 12 steps, towards 0.12 eV/Å. Atoms tagged 0 stayed where the potentials put them, and those tagged 2 moved as one body. The undoped stacks' and crystalline oxides' values were calculated beforehand in the DFT code, with the same PAW files. A threshold shift is the vacuum step of a blank, which is the same stack with a layer of HfO₂, less this stack's.", "check_against_measurements": "This method missed its check: for six elements, differences between mean shifts were 0.32 V off, where 0.25 was allowed and predicting no change gives 0.44. That supports a large change's direction, and not its size. The other quantities are unchecked. No measured shift was compared for Nb. Measured with Y alone, in other stacks: −0.14 V for 0.1 nm of its oxide, and −0.22 V for 0.7 nm (Zheng et al., IEEE Transactions on Electron Devices, 2022).", "limits": "There is no silicon channel, gate metal or fixed charge, and the layer was put at the interface by hand. The potentials have no explicit long-range electrostatics. PET-MAD's energies favour large dipoles more than r²SCAN's do, so it probably exaggerates differences between layers. The slab's free faces can set its gap. The melt's height is fixed by an assumed volume for each oxide, which the added thickness mostly repeats.", "note": "This is one small glass. Its step scatters from glass to glass by 0.6 to 1.2 V, depending on the layer, so only the mean of many is a prediction. A state's shares are as the DFT code divides it among the atoms, and another division would give other shares.", "zero_of_the_shifts": "The blank only adds HfO₂ to HfO₂, which should shift nothing, yet its vacuum step lies 0.26 ± 0.05 V from that of the stack with no layer, for an unknown cause. So the zero of these shifts is unsure by about that much, and those from the blank were mostly more negative than the measured ones.", "threshold_shift_of_all_cells_V": {"mean": -0.374, "standard_error": 0.071, "cells": 128, "mean_from_the_stack_with_no_layer": -0.109}, "r2SCAN": {"vacuum_step_hafnia_less_silica_eV": -1.267, "slab_gap_eV": 3.166, "highest_filled_state_shares": {"O": 0.94, "Si": 0.02, "Hf": 0.03, "Y": 0.01, "Nb": 0.0}, "lowest_empty_state_shares": {"O": 0.3, "Si": 0.0, "Hf": 0.04, "Y": 0.01, "Nb": 0.65}, "threshold_shift_V": -0.071, "largest_force_left_eV_per_angstrom": 1.283, "dopants": {"Nb": {"effective_coordination_number": 5.08, "oxygen_bond_angstrom": 1.953, "share_of_its_oxygens_on_Si": 0.09, "share_of_its_oxygens_on_Hf": 0.82}, "Y": {"effective_coordination_number": 5.19, "oxygen_bond_angstrom": 2.269, "share_of_its_oxygens_on_Si": 0.68, "share_of_its_oxygens_on_Hf": 0.45}}, "Si_O_Si_bridges": 39, "oxygens_on_one_Si": 18, "O_O_bonds": 0}, "structure_from_the_learned_potentials": {"cell_angstrom": [10.5, 10.5, 30.0], "elements": "O Si O O O O Si O O O Si O O O Si O O Si O Si O Si O O O Si O Si Si O Si Si O O O O Si O O O O O Si O O O O O Si Si Si Si O O O O O O O O Si O O Si Si Si O O Si O Si O Hf O O O Hf Hf Hf O O O Hf Hf O O O Hf Hf O O Hf O O O O Hf O O Hf Hf Hf O O O O O O Hf O Hf O O O O O Hf O Hf Hf O Hf O Hf O O O O O O Hf O Hf O O O O O Hf Hf O O O O O O O O O Y Y O Nb O O O O Y Y O O O Y Nb Y O", "tags": "1010111101100101101110101000101111011100001000010010101001000001011011002222222111221221121211111221122211222111212121212121212122112212121112111111111111111111111111", "positions_angstrom": [[7.002, 9.706, 10.584], [9.276, 6.598, 9.14], [1.378, 9.975, 10.499], [2.996, 5.014, 5.423], [7.776, 1.586, 11.572], [4.764, 7.85, 18.981], [7.703, 3.32, 15.259], [9.527, 0.928, 14.848], [1.563, 6.036, 7.154], [8.524, 6.426, 10.576], [10.469, 9.859, 11.263], [9.256, 2.443, 7.708], [2.486, 1.594, 9.147], [5.152, 7.864, 14.975], [8.118, 1.306, 7.596], [9.424, 0.095, 10.25], [2.22, 5.055, 15.752], [5.619, 5.34, 8.694], [3.52, 0.512, 11.554], [2.697, 0.296, 10.143], [9.224, 3.86, 15.028], [3.418, 9.474, 7.677], [1.522, 0.397, 14.816], [8.483, 7.932, 8.622], [3.828, 9.876, 13.914], [4.455, 5.193, 6.126], [5.246, 6.572, 5.764], [1.819, 4.564, 6.49], [4.572, 10.103, 12.447], [4.248, 5.209, 7.784], [3.785, 8.676, 15.1], [0.642, 3.622, 10.657], [0.59, 2.156, 11.264], [8.282, 7.057, 14.244], [0.328, 7.123, 9.086], [6.328, 6.035, 12.613], [0.095, 10.297, 14.331], [2.062, 3.221, 13.484], [0.644, 3.569, 8.995], [4.739, 2.2, 7.84], [10.146, 8.079, 6.712], [4.772, 8.794, 7.101], [1.629, 6.326, 14.923], [6.522, 4.073, 8.175], [7.016, 1.912, 6.563], [3.622, 9.763, 9.28], [6.17, 6.789, 8.222], [5.046, 8.703, 11.929], [5.922, 2.996, 7.084], [5.887, 7.631, 6.848], [7.869, 0.491, 10.326], [8.675, 8.676, 7.196], [3.457, 9.504, 16.445], [8.685, 10.321, 7.245], [10.037, 4.383, 11.672], [0.257, 4.085, 6.387], [2.465, 3.141, 7.012], [7.544, 2.349, 16.583], [2.119, 8.528, 7.53], [7.323, 1.287, 9.011], [10.026, 3.853, 7.841], [3.101, 0.407, 6.944], [5.366, 3.873, 5.824], [5.381, 4.937, 11.923], [0.922, 7.451, 7.593], [6.589, 2.075, 12.562], [5.834, 3.378, 11.964], [9.201, 5.213, 8.241], [2.37, 4.564, 12.633], [5.407, 5.46, 10.307], [3.167, 1.871, 7.692], [7.318, 8.254, 6.358], [9.788, 2.464, 23.047], [8.434, 9.468, 24.508], [3.183, 5.963, 24.518], [8.433, 5.963, 24.509], [9.801, 5.962, 23.041], [7.132, 4.211, 24.147], [9.801, 9.465, 23.039], [0.043, 9.672, 16.926], [9.714, 4.022, 18.851], [8.055, 9.589, 16.335], [1.886, 7.713, 24.148], [7.138, 7.714, 24.139], [7.225, 2.435, 20.214], [8.375, 0.728, 22.557], [5.984, 2.466, 24.576], [9.032, 0.731, 16.883], [3.208, 7.488, 20.399], [3.125, 4.206, 22.567], [1.872, 4.003, 18.164], [1.879, 0.716, 24.155], [4.33, 3.808, 18.773], [7.218, 7.912, 19.31], [4.694, 5.691, 16.989], [9.343, 5.949, 20.872], [1.855, 9.709, 17.67], [0.731, 2.464, 24.577], [5.654, 4.211, 22.763], [0.441, 2.36, 19.1], [8.429, 4.137, 20.373], [4.549, 5.964, 23.045], [0.405, 4.211, 22.764], [5.993, 5.969, 24.567], [10.275, 8.751, 14.5], [9.658, 2.408, 20.903], [3.137, 7.716, 22.563], [5.653, 0.718, 22.763], [4.537, 2.465, 23.054], [7.0, 4.885, 19.117], [9.11, 7.693, 19.936], [4.66, 0.593, 18.987], [5.994, 9.462, 24.569], [1.94, 0.808, 18.814], [5.664, 7.715, 22.751], [7.318, 6.809, 16.678], [7.132, 0.716, 24.146], [1.987, 8.454, 19.108], [4.548, 9.465, 23.047], [6.534, 6.437, 14.824], [3.175, 2.467, 24.536], [9.2, 8.026, 16.183], [8.376, 4.205, 22.559], [8.316, 0.681, 20.444], [0.742, 5.967, 24.572], [6.74, 9.839, 21.009], [3.182, 9.467, 24.519], [1.898, 2.609, 20.542], [0.405, 0.718, 22.764], [3.124, 0.727, 22.568], [3.106, 4.286, 20.437], [0.09, 2.282, 17.044], [1.88, 4.211, 24.154], [8.425, 2.466, 24.527], [1.472, 5.813, 13.333], [0.416, 7.714, 22.754], [6.577, 4.464, 15.192], [8.388, 7.716, 22.554], [3.246, 0.971, 20.453], [6.158, 6.432, 18.268], [9.543, 9.453, 20.833], [0.741, 9.461, 24.57], [4.455, 5.882, 20.908], [1.999, 5.913, 20.276], [9.66, 7.352, 18.091], [2.025, 4.441, 11.059], [3.972, 2.709, 16.173], [2.544, 7.633, 14.901], [10.108, 8.355, 11.62], [6.017, 2.318, 18.496], [10.499, 4.469, 16.844], [4.11, 9.503, 20.878], [3.469, 4.238, 17.097], [7.485, 2.468, 13.842], [3.938, 5.012, 12.651], [9.579, 0.864, 18.87], [10.479, 0.182, 12.702], [3.137, 1.58, 14.45], [9.724, 6.56, 12.609], [0.163, 6.431, 15.571], [5.543, 0.892, 12.941], [4.409, 2.474, 20.963], [6.596, 7.694, 10.787], [5.808, 9.522, 19.517], [9.912, 2.446, 13.053], [7.123, 0.237, 18.661]]}, "structure_after_r2SCAN": {"cell_angstrom": [10.5, 10.5, 30.0], "elements": "O Si O O O O Si O O O Si O O O Si O O Si O Si O Si O O O Si O Si Si O Si Si O O O O Si O O O O O Si O O O O O Si Si Si Si O O O O O O O O Si O O Si Si Si O O Si O Si O Hf O O O Hf Hf Hf O O O Hf Hf O O O Hf Hf O O Hf O O O O Hf O O Hf Hf Hf O O O O O O Hf O Hf O O O O O Hf O Hf Hf O Hf O Hf O O O O O O Hf O Hf O O O O O Hf Hf O O O O O O O O O Y Y O Nb O O O O Y Y O O O Y Nb Y O", "tags": "1010111101100101101110101000101111011100001000010010101001000001011011002222222111221221121211111221122211222111212121212121212122112212121112111111111111111111111111", "positions_angstrom": [[7.305, 9.752, 10.738], [9.276, 6.598, 9.14], [1.477, 9.924, 10.541], [2.996, 5.014, 5.423], [8.166, 1.74, 11.393], [5.699, 7.984, 18.354], [8.182, 3.296, 15.083], [9.868, 0.791, 14.61], [1.563, 6.036, 7.154], [8.518, 6.31, 10.541], [10.429, 9.797, 10.943], [9.256, 2.443, 7.708], [2.486, 1.594, 9.147], [5.659, 8.134, 14.945], [8.118, 1.306, 7.596], [9.564, 0.12, 9.827], [3.045, 5.248, 15.34], [5.619, 5.34, 8.694], [3.659, 0.617, 11.488], [2.738, 0.324, 10.166], [9.711, 3.777, 14.747], [3.418, 9.474, 7.677], [1.712, 0.243, 13.776], [8.483, 7.932, 8.622], [4.331, 10.153, 13.881], [4.455, 5.193, 6.126], [5.246, 6.572, 5.764], [1.819, 4.564, 6.49], [4.803, 10.272, 12.308], [4.248, 5.209, 7.784], [4.242, 8.866, 14.926], [0.866, 3.574, 10.602], [0.893, 2.087, 11.162], [8.644, 6.87, 14.14], [0.328, 7.123, 9.086], [6.392, 6.164, 12.625], [0.24, 10.113, 13.828], [2.079, 3.319, 13.51], [0.644, 3.569, 8.995], [4.739, 2.2, 7.84], [10.146, 8.079, 6.712], [4.772, 8.794, 7.101], [2.251, 6.472, 14.59], [6.522, 4.073, 8.175], [7.016, 1.912, 6.563], [3.622, 9.763, 9.28], [6.17, 6.789, 8.222], [5.094, 8.795, 11.805], [5.922, 2.996, 7.084], [5.887, 7.631, 6.848], [8.061, 0.544, 10.257], [8.675, 8.676, 7.196], [3.563, 9.585, 16.233], [8.685, 10.321, 7.245], [10.325, 4.356, 11.616], [0.257, 4.085, 6.387], [2.465, 3.141, 7.012], [8.274, 2.319, 16.389], [2.119, 8.528, 7.53], [7.323, 1.287, 9.011], [10.026, 3.853, 7.841], [3.101, 0.407, 6.944], [5.366, 3.873, 5.824], [5.608, 4.96, 11.909], [0.922, 7.451, 7.593], [6.96, 2.154, 12.406], [6.319, 3.535, 11.902], [9.201, 5.213, 8.241], [2.585, 4.51, 12.517], [5.475, 5.475, 10.309], [3.167, 1.871, 7.692], [7.318, 8.254, 6.358], [11.163, 2.48, 22.442], [9.808, 9.483, 23.903], [4.557, 5.979, 23.913], [9.807, 5.979, 23.904], [11.175, 5.978, 22.436], [8.506, 4.227, 23.542], [11.175, 9.481, 22.434], [0.595, 9.583, 16.221], [10.874, 3.837, 18.096], [8.518, 9.384, 16.067], [3.261, 7.729, 23.543], [8.512, 7.73, 23.534], [8.597, 2.42, 19.862], [9.749, 0.743, 21.953], [7.358, 2.482, 23.971], [9.551, 0.432, 16.548], [4.29, 7.567, 19.864], [4.499, 4.222, 21.962], [3.089, 3.982, 17.808], [3.253, 0.731, 23.55], [5.636, 4.223, 18.162], [8.025, 7.661, 19.105], [5.458, 5.984, 16.466], [10.653, 5.931, 20.273], [2.1, 9.655, 17.593], [2.105, 2.48, 23.972], [7.028, 4.227, 22.158], [1.803, 2.353, 18.502], [9.775, 4.113, 19.767], [5.923, 5.98, 22.44], [1.779, 4.227, 22.16], [7.367, 5.985, 23.962], [10.53, 8.527, 13.978], [11.06, 2.393, 20.255], [4.512, 7.732, 21.958], [7.027, 0.734, 22.158], [5.911, 2.481, 22.449], [8.212, 4.774, 18.739], [9.964, 7.729, 19.695], [5.91, 0.588, 18.45], [7.368, 9.478, 23.964], [3.089, 0.719, 18.424], [7.038, 7.731, 22.146], [7.994, 6.717, 16.577], [8.506, 0.732, 23.541], [2.764, 8.473, 18.988], [5.922, 9.481, 22.442], [6.866, 6.499, 14.862], [4.549, 2.482, 23.931], [9.732, 7.837, 15.859], [9.75, 4.221, 21.954], [9.664, 0.686, 19.876], [2.116, 5.983, 23.967], [8.089, 9.783, 20.408], [4.557, 9.483, 23.914], [3.209, 2.616, 19.986], [1.779, 0.734, 22.159], [4.498, 0.743, 21.963], [4.341, 4.305, 19.836], [1.673, 2.151, 16.345], [3.254, 4.227, 23.549], [9.8, 2.482, 23.922], [1.858, 5.911, 13.084], [1.79, 7.73, 22.15], [7.09, 4.454, 15.134], [9.763, 7.732, 21.949], [4.513, 0.945, 19.857], [6.845, 6.163, 18.161], [10.833, 9.466, 20.285], [2.115, 9.477, 23.965], [5.791, 5.966, 20.181], [3.24, 5.902, 19.885], [10.471, 7.699, 17.822], [2.297, 4.333, 10.935], [4.703, 2.83, 15.628], [3.101, 7.802, 14.424], [10.006, 8.298, 11.234], [7.136, 2.499, 18.352], [11.438, 4.193, 16.047], [5.438, 9.511, 20.34], [4.429, 4.354, 16.506], [7.834, 2.402, 13.742], [4.182, 4.766, 12.602], [10.978, 0.704, 18.235], [10.08, 0.077, 12.346], [3.109, 1.543, 14.527], [9.961, 6.582, 12.423], [0.857, 6.445, 15.404], [5.906, 0.972, 12.507], [5.734, 2.514, 20.278], [6.723, 7.753, 10.849], [6.987, 9.454, 18.98], [10.214, 2.344, 12.891], [8.408, 0.294, 18.218]]}, "run_times": ["melt and quench of 2 cells with the learned potential PET-MAD, 64 runs (166 atoms): 2,129 to 5,341 s each on 4 vCPUs (AMD EPYC, Intel Xeon).", "r²SCAN relaxation, 128 runs (166 atoms): 112 to 781 s each on 16 vCPUs (AMD EPYC, Intel Xeon).", "HSE06 single point, 4 runs (166 atoms): 390 to 720 s each on 16 vCPUs (AMD EPYC, Intel Xeon)."]}